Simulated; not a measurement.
{"film": "amorphous In–Ga oxide (In:Ga = 3:1)", "defect": "one added F", "series": "Added F atoms in amorphous In–Ga oxide (In:Ga = 3:1), from site to site", "method": "Plane-wave PAW DFT in our DFT code, at the one k-point (¼, ¼, ¼) and at the film's own fixed lattice. r²SCAN found the structures, with the middle of a smooth cutoff at 330 eV in the searches and then at 540 eV. HSE06, DD-PBE0 and HISS are single points at those structures, at 510 eV. DD-PBE0 has 1/ε∞ = 0.255 of exact exchange, by the film's calculated ε∞, and HISS is a double range-separated hybrid. An even number of electrons was relaxed without spin, and then tested for a lower magnetic state in r²SCAN, but not in the hybrids. \"HSE06, relaxed\" is no single point, but has each structure converged again in HSE06. At each charge DFT relaxed starting structures about the site. Where a first round of those gave a form of the wanted sort, with an even number of electrons, a learned potential proposed more. The lowest form of that sort was taken, which needn't be the lowest in the cell. Where hops were searched, it then settled, step by step, into any lower minimum that it reaches with its charge kept, either over less than 0.2 eV or, if that minimum is no hop away, by a way no higher than its lowest hop. The film wasn't annealed about it. Only the ion F⁻ was searched, between the film's atoms or in the place of an O that it pushes out. The first starts lay within about 3.5 Å of the chosen O, and were followed wherever they relaxed to. A formation energy has the Fermi level at the same method's conduction edge, counts F from ½F₂ at rest, and has Kumagai and Oba's correction for a charge's images. The edges are from a 2×2×2 mesh through Γ. Electrons that spread over more than a quarter of the atoms are the band's, and give no value. Atoms' charges and spins, lengths and harmonic wavenumbers are r²SCAN's, the last with all but the defect's own atoms held. A free energy adds the ideal gases, those atoms' modes and an O₂'s spin states, less the chosen O's three modes for each O of the film that those atoms include or replace, and no other change in the film's vibrations or edges. To see whether the glass itself had relaxed, each of r²SCAN's forms was undone and relaxed, which can miss a gain. A form one hop away wasn't, and may include one. It's the end of a hop that was recorded, and others may end lower. In, Ga and Zn count as bonded to O, F or N within 2.65, 2.35 and 2.5 Å, and to Cl within 0.35 more. Two anions are bonded within 2.1 Å, or 2.3 with Cl. A metal's count of O leaves out an added O₂. Its bond to O is broken or made if it passes that length by 0.15 Å on both sides. Coordinates are in Å from the middle of the defect's anions, or from the O that has most of a lone hole, as are a form's distances to the chosen site and to other forms. The film's change leaves out any atom that is added or taken out, with its bonds.", "film's_making": "The film is modelled by 8 cubic, periodic and stoichiometric cells of 180 atoms, with no surface and no hydrogen of their own. A learned potential cooled each from a melt, at 10 K/ps from 1,900 to 700 K, at no pressure. r²SCAN relaxed the cells to zero pressure, though a cube keeps a shear stress of about 1 GPa, and aged them: it put a vacancy (neutral, and +2) or a proton at each O, or a hydride beside each metal atom, relaxed, undid that and relaxed again, and kept any form that was over 0.04 eV lower with no O–O or metal–metal bond. A wider search can still find lower ones. A sputtered or ALD film isn't made so, and its structure may differ.", "known_errors": "At 30 sites of ten such defects in three compositions, r²SCAN's search was repeated with up to twice the starts and other random shakes. Of their 55 forms, 51 kept their energy within 0.05 eV. The other four differed by 0.3 to 0.5 eV (20 to 35% of r²SCAN's mean gap), two each way, so a search can miss a lower form. In cells four times as large, relaxed again in r²SCAN at the lower cutoff and with no new search, 55 formation energies moved by 0.13 eV, and 39 levels by 0.12 (root mean squares; both about 9% of that gap). Those of charged added O, of two holes and of two trapped electrons moved by up to 0.5. At the same structures, 16 r²SCAN levels differed in VASP by 0.04 eV, and 47 formation energies by 0.08 (root mean squares; 3 and 6% of that gap).", "lab_check": "No energy or level of this defect in an amorphous film was compared with a measurement, so those and their trends with composition are unchecked. In crystals, the enthalpies of making ZnF₂ and GaF₃ from their metals' oxides and F₂, with O₂ given off, were compared with measured ones, at 298 K and with r²SCAN's harmonic modes. HSE06's were 2.5% off (0.05 eV for each F; a root mean square), within our bar of 0.2 eV, r²SCAN's and DD-PBE0's 3%, and HISS's 6%. HSE06's gap of amorphous InGaZnO₄ is 21% under measured ones, and DD-PBE0's and HISS's are 8 to 9% over.", "cell": {"atoms": "In54 Ga18 O108", "side_Å": 13.36, "film's_density_g/cm³": 6.51}, "site": "cell 2, site 76, an O that was chosen at random, apart from its cell's others", "cell's_gap_eV": {"r²SCAN": 1.31, "HSE06": 2.28, "DD-PBE0": 3.02, "HISS": 3.21, "HSE06, relaxed": 2.39}, "calculated_static_permittivity_in_the_correction": 15.0, "charges": [{"charge": "−1", "starting_structures": "45", "it_is": "a fluoride ion", "its_anions": [{"atom": "F", "its_metals_(and_how_many_O_each_has)": "In at 2.12 Å (4 O), In at 2.21 Å (5 O)", "Bader_charge_e": -0.79}], "from_the_chosen_site_Å": 3.35, "film's_change": {"furthest_move": "O by 0.99 Å", "move_over_0.5_Å": "6 O", "bonds_broken": "3 In–O and 2 Ga–O", "bonds_made": "4 In–O"}, "atoms_within_3.5_Å_xyz": "F 0.00 0.00 0.00; In -1.07 0.15 -1.82; In -1.76 -0.68 1.14; O -0.71 0.86 2.31; O -2.16 -1.37 -0.82; O 2.45 -1.01 0.78; O 0.71 0.94 -2.61; In 1.31 -0.46 2.61; O -0.33 -1.77 2.42; O -2.24 1.73 -1.24; In -0.02 2.63 1.67; O 2.06 1.44 1.91; O 0.47 3.13 -0.23; Ga 3.17 0.68 0.60; O 2.93 1.24 -1.11; Ga 0.77 2.69 -1.99", "its_own_atoms'_wavenumbers_cm⁻¹": [391, 317, 165], "formation_energy_eV": {"r²SCAN": -2.8, "HSE06": -2.73, "DD-PBE0": -3.09, "HISS": -3.53, "HSE06, relaxed": -2.76}, "of_which_the_images'_correction_in_r²SCAN_eV": 0.03, "to_add_for_a_free_energy_eV": {"against": "1 bar of F₂"}}], "note_on_the_runs": "A run of rough relaxations has up to four, with the time of all and the steps of the longest.", "run_times": ["rough r²SCAN relaxations of a search, in our DFT code, 14 runs (180 to 181 atoms): 111 to 1,549 s each on 4 vCPUs (AMD EPYC, Intel Xeon).", "relaxations with a learned potential, and not DFT (181 atoms): 8 s on one shared H100.", "r²SCAN relaxation and single point, in our DFT code, 3 runs (180 to 181 atoms): 233 to 391 s each on 8 vCPUs (AMD EPYC, Intel Xeon).", "single points in HSE06, DD-PBE0, HISS, with the search for lower states, in our DFT code (181 atoms): 52 s on one H100.", "HSE06 relaxation and single point, in our DFT code (181 atoms): 31 s on one H100.", "r²SCAN force constants by finite differences, in our DFT code, 2 runs (180 to 181 atoms): 247 to 250 s each on 8 vCPUs (AMD EPYC).", "the molecule F₂ in each method, with its modes, in our DFT code (2 atoms): 210 s on 8 vCPUs (AMD EPYC 9755).", "rough r²SCAN relaxations of a search, in our DFT code (180 atoms): 44 s on 8 vCPUs (AMD EPYC).", "single points in HSE06, DD-PBE0, HISS, with the search for lower states, in our DFT code (180 atoms): 1,654 s on 16 vCPUs (Intel Xeon).", "HSE06 relaxation and single point, in our DFT code (180 atoms): 451 s on 16 vCPUs (AMD EPYC).", "single points in r²SCAN, HSE06, DD-PBE0, HISS, with the search for lower states, in our DFT code (180 atoms): 11,593 s on 32 vCPUs (Intel Xeon).", "single points in HSE06, with the search for lower states, in our DFT code (180 atoms): 43 s on one H100."]}